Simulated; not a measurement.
{"material": "amorphous SiO₂/largely crystalline HfO₂ with an oxide layer of 50% Mg and 50% V, at 3.6×10¹⁴ cations/cm²", "family": "thinner and thicker dipole layers between amorphous silica and largely crystalline hafnia", "design": {"dopant": "V", "codopant": "Mg", "share": 50, "cations": 4}, "added_cations_1e14_per_cm2": {"Mg": 1.81, "V": 1.81}, "method": "Learned potentials made this structure. NEP89 quenched the two films, and PET-MAD relaxed them, and then, with every mass set to 25 u, melted the middle of the stack at 5000 K, held it at 3200 K for 4.5 ps, cooled it to 1400 K in 9 ps and then to 100 K, and relaxed it. r²SCAN at 500 eV (PAW, Γ point, dipole correction) then relaxed it for up to 12 steps, towards 0.12 eV/Å. Atoms tagged 0 stayed where the potentials put them, and those tagged 2 moved as one body. The undoped stacks' and crystalline oxides' values were calculated beforehand in the DFT code, with the same PAW files. A threshold shift is the vacuum step of a blank, which is the same stack with a layer of HfO₂, less this stack's. The blank's layer has as many cations as this one. What HSE06 adds to the blank is taken from a blank with eight. No cell was tested for whether bonds still join the silica to the hafnia.", "check_against_measurements": "At this dose the method failed its check. With La, Al and Y, mean shifts from the blank were 0.165 V off, where predicting no shift gives 0.166, though the three came out in the measured order. From the stack with no layer, which wasn't the check's zero, they were 0.05 V off. The measured values were interpolated or scaled from other doses, and the other elements and quantities are unchecked at this one. Measured with Mg alone, in other stacks: −0.2 V (Ritzenthaler et al., ICICDT 2015) and −0.5 V (Sato et al., VLSI Symposium 2008), both at unknown doses. No measured shift was compared for V.", "limits": "There is no silicon channel, gate metal or fixed charge, and the layer was put at the interface by hand. The potentials have no explicit long-range electrostatics. PET-MAD's energies favour large dipoles more than r²SCAN's do, so it probably exaggerates differences between layers. The slab's free faces can set its gap. The melt's height is fixed by an assumed volume for each oxide, which the added thickness mostly repeats.", "note": "This is one small glass. Its step scatters from glass to glass by 0.6 to 1.2 V, depending on the layer, so only the mean of many is a prediction. A state's shares are as the DFT code divides it among the atoms, and another division would give other shares.", "zero_of_the_shifts": "The blank only adds HfO₂ to HfO₂, which should shift nothing, yet its vacuum step lies 0.21 ± 0.05 V from that of the stack with no layer, for an unknown cause. So the zero of these shifts is unsure by about that much, and those from the blank were mostly more negative than the measured ones. This layer's mean shift is negative from the blank and positive from the stack with no layer, so the calculation doesn't show which way it moves a threshold.", "threshold_shift_of_all_cells_V": {"mean": -0.188, "standard_error": 0.069, "cells": 125, "mean_from_the_stack_with_no_layer": 0.022}, "r2SCAN": {"vacuum_step_hafnia_less_silica_eV": -0.835, "slab_gap_eV": 2.383, "highest_filled_state_shares": {"Si": 0.0, "O": 0.95, "Hf": 0.05, "V": 0.0, "Mg": 0.0}, "lowest_empty_state_shares": {"Si": 0.0, "O": 0.28, "Hf": 0.03, "V": 0.68, "Mg": 0.02}, "threshold_shift_V": -0.425, "largest_force_left_eV_per_angstrom": 0.068, "dopants": {"Mg": {"effective_coordination_number": 3.55, "oxygen_bond_angstrom": 1.994, "share_of_its_oxygens_on_Si": 0.57, "share_of_its_oxygens_on_Hf": 0.43}, "V": {"effective_coordination_number": 3.81, "oxygen_bond_angstrom": 1.722, "share_of_its_oxygens_on_Si": 0.11, "share_of_its_oxygens_on_Hf": 0.78}}, "Si_O_Si_bridges": 43, "oxygens_on_one_Si": 10, "O_O_bonds": 0}, "structure_from_the_learned_potentials": {"cell_angstrom": [10.5, 10.5, 28.0], "elements": "Si O Si O O O O O O Si O O O O Si Si O Si O Si O O O O Si O Si Si O O Si O O Si Si Si O O O Si O Si O O O Si Si Si Si O O O O O O O O O O O Si Si O O Si O O Si O O O O O O O Hf Hf O O Hf O O O Hf O O Hf O Hf O O Hf O Hf O O Hf Hf O O Hf O O Hf O O O O Hf Hf Hf O O O O O Hf O Hf O O O O O O O O Hf Hf O O O Hf Hf Hf O O O O O O Hf Hf O O O V O O V Mg Mg O O O", "tags": "00010100001101010001111001111001111101100101001000011001000111011110001111212111112121212121211111221211212122221112212222211211122122121222122211111111111", "positions_angstrom": [[9.522, 5.212, 6.529], [1.116, 10.161, 7.74], [8.882, 2.516, 6.522], [5.237, 3.339, 18.579], [2.77, 6.05, 5.697], [7.157, 0.905, 13.132], [8.828, 3.955, 5.746], [6.67, 3.954, 9.095], [2.35, 8.626, 5.815], [1.227, 9.735, 6.15], [4.779, 8.663, 17.943], [5.996, 6.602, 14.304], [7.623, 1.512, 6.255], [4.117, 8.303, 10.151], [9.323, 7.994, 6.469], [3.389, 4.45, 9.264], [2.025, 3.406, 5.434], [4.542, 7.228, 8.98], [2.175, 1.933, 7.485], [2.648, 9.045, 10.367], [8.457, 1.195, 10.728], [0.955, 1.886, 9.73], [2.544, 2.362, 11.933], [5.944, 7.46, 8.161], [6.15, 8.318, 6.781], [2.413, 9.16, 11.994], [7.992, 7.792, 11.224], [10.352, 8.208, 9.48], [2.661, 10.496, 9.626], [8.635, 5.38, 7.897], [1.447, 2.0, 6.028], [7.568, 9.244, 10.608], [6.114, 2.173, 11.032], [2.404, 8.019, 13.171], [9.327, 4.139, 11.799], [1.461, 2.931, 10.887], [1.71, 0.561, 5.307], [4.241, 3.115, 9.539], [10.496, 9.64, 15.626], [3.375, 7.465, 6.265], [9.518, 6.581, 5.687], [7.473, 1.837, 11.87], [7.717, 8.217, 6.361], [4.314, 5.752, 9.637], [3.365, 7.484, 7.891], [2.111, 4.739, 6.411], [1.546, 4.129, 16.357], [8.258, 4.146, 8.872], [6.875, 0.624, 7.422], [3.033, 4.495, 7.706], [9.944, 7.774, 7.975], [3.428, 6.872, 12.857], [0.218, 3.339, 11.831], [5.924, 9.937, 6.874], [8.842, 2.826, 8.12], [10.006, 9.766, 9.83], [4.935, 7.755, 5.81], [0.576, 4.932, 6.909], [10.242, 9.147, 5.781], [1.428, 8.07, 9.837], [8.498, 10.342, 9.851], [5.774, 2.67, 9.532], [5.98, 1.523, 8.414], [9.364, 7.325, 10.437], [9.732, 6.918, 13.356], [8.99, 4.45, 10.262], [9.53, 5.474, 12.694], [1.67, 0.915, 8.637], [10.326, 1.927, 6.151], [8.086, 10.448, 8.267], [2.062, 4.283, 10.173], [8.605, 7.963, 12.782], [8.199, 8.927, 19.107], [9.417, 6.99, 14.946], [1.445, 4.644, 22.688], [9.084, 9.63, 17.507], [8.45, 6.089, 21.158], [8.504, 0.952, 19.031], [7.501, 8.92, 16.629], [10.249, 6.097, 18.423], [4.931, 0.889, 19.098], [2.671, 3.797, 17.492], [6.693, 2.253, 20.682], [10.123, 2.3, 18.439], [1.439, 2.201, 22.626], [5.756, 4.351, 16.188], [3.194, 3.496, 22.265], [0.898, 5.69, 16.502], [6.695, 3.503, 22.269], [0.542, 2.797, 16.387], [4.948, 9.895, 22.685], [3.328, 2.155, 18.468], [10.192, 7.496, 20.667], [3.342, 7.146, 18.433], [10.412, 4.204, 18.384], [1.426, 1.431, 18.959], [6.662, 1.747, 18.487], [3.711, 9.553, 16.349], [6.698, 10.223, 20.872], [8.451, 9.901, 22.683], [6.563, 4.756, 18.218], [3.198, 4.967, 20.873], [4.69, 2.231, 14.237], [6.688, 7.92, 18.51], [10.195, 10.222, 20.861], [3.946, 6.424, 16.501], [3.193, 2.246, 20.677], [10.112, 7.863, 17.432], [4.948, 0.838, 21.163], [10.198, 8.75, 22.251], [1.446, 0.835, 21.15], [10.187, 2.25, 20.671], [3.428, 0.856, 16.938], [5.142, 9.757, 14.997], [8.17, 6.128, 18.942], [8.446, 2.208, 22.634], [4.948, 6.086, 21.161], [7.92, 3.377, 18.218], [3.2, 8.748, 22.255], [6.708, 7.501, 20.676], [3.202, 7.495, 20.672], [3.2, 10.219, 20.864], [4.942, 4.647, 22.693], [2.238, 8.352, 17.236], [1.616, 6.315, 19.082], [1.448, 7.453, 22.62], [1.842, 0.992, 14.694], [0.798, 7.796, 15.754], [6.047, 0.969, 14.778], [8.458, 7.457, 22.633], [6.697, 4.974, 20.879], [9.752, 1.45, 14.226], [8.446, 0.842, 21.156], [1.447, 6.081, 21.154], [2.816, 2.475, 13.872], [4.941, 2.204, 22.639], [6.697, 1.297, 16.581], [4.953, 7.454, 22.631], [8.447, 4.652, 22.69], [10.197, 4.968, 20.869], [5.152, 6.248, 19.023], [6.703, 8.751, 22.261], [10.194, 3.497, 22.261], [1.449, 9.895, 22.676], [2.519, 8.604, 14.72], [0.809, 7.429, 13.41], [5.402, 5.92, 15.794], [8.132, 3.232, 12.399], [2.218, 4.067, 14.856], [0.211, 1.031, 15.396], [7.567, 7.673, 15.129], [5.237, 6.741, 12.411], [6.736, 6.844, 11.285], [6.669, 6.531, 16.873], [9.678, 0.98, 16.943]]}, "structure_after_r2SCAN": {"cell_angstrom": [10.5, 10.5, 28.0], "elements": "Si O Si O O O O O O Si O O O O Si Si O Si O Si O O O O Si O Si Si O O Si O O Si Si Si O O O Si O Si O O O Si Si Si Si O O O O O O O O O O O Si Si O O Si O O Si O O O O O O O Hf Hf O O Hf O O O Hf O O Hf O Hf O O Hf O Hf O O Hf Hf O O Hf O O Hf O O O O Hf Hf Hf O O O O O Hf O Hf O O O O O O O O Hf Hf O O O Hf Hf Hf O O O O O O Hf Hf O O O V O O V Mg Mg O O O", "tags": "00010100001101010001111001111001111101100101001000011001000111011110001111212111112121212121211111221211212122221112212222211211122122121222122211111111111", "positions_angstrom": [[9.522, 5.212, 6.529], [1.116, 10.161, 7.74], [8.882, 2.516, 6.522], [5.231, 3.052, 18.282], [2.77, 6.05, 5.697], [7.147, 0.723, 12.985], [8.828, 3.955, 5.746], [6.67, 3.954, 9.095], [2.35, 8.626, 5.815], [1.227, 9.735, 6.15], [4.825, 8.356, 17.748], [5.961, 6.362, 13.996], [7.623, 1.512, 6.255], [4.132, 8.325, 10.125], [9.323, 7.994, 6.469], [3.371, 4.453, 9.264], [2.025, 3.406, 5.434], [4.542, 7.228, 8.98], [2.175, 1.933, 7.485], [2.655, 9.05, 10.335], [8.451, 1.199, 10.661], [0.908, 1.878, 9.69], [2.585, 2.306, 11.779], [5.944, 7.46, 8.161], [6.15, 8.318, 6.781], [2.409, 9.15, 11.95], [7.956, 7.743, 11.15], [10.366, 8.2, 9.477], [2.674, 10.509, 9.612], [8.635, 5.38, 7.897], [1.447, 2.0, 6.028], [7.582, 9.225, 10.585], [6.101, 2.171, 11.017], [2.366, 7.906, 13.017], [9.318, 4.038, 11.793], [1.447, 2.916, 10.834], [1.71, 0.561, 5.307], [4.236, 3.127, 9.524], [10.526, 9.47, 15.452], [3.375, 7.465, 6.265], [9.518, 6.581, 5.687], [7.46, 1.771, 11.827], [7.717, 8.217, 6.361], [4.291, 5.761, 9.656], [3.365, 7.484, 7.891], [2.111, 4.739, 6.411], [1.546, 3.929, 16.146], [8.258, 4.146, 8.872], [6.875, 0.624, 7.422], [3.033, 4.495, 7.706], [9.944, 7.774, 7.975], [3.334, 6.745, 12.598], [0.224, 3.266, 11.822], [5.924, 9.937, 6.874], [8.842, 2.826, 8.12], [10.021, 9.756, 9.827], [4.935, 7.755, 5.81], [0.576, 4.932, 6.909], [10.242, 9.147, 5.781], [1.446, 8.061, 9.798], [8.511, 10.323, 9.836], [5.767, 2.673, 9.523], [5.98, 1.523, 8.414], [9.386, 7.314, 10.441], [9.697, 6.834, 13.268], [8.993, 4.393, 10.263], [9.496, 5.384, 12.648], [1.67, 0.915, 8.637], [10.326, 1.927, 6.151], [8.086, 10.448, 8.267], [2.02, 4.286, 10.134], [8.485, 7.832, 12.749], [8.229, 8.665, 18.902], [9.4, 6.873, 14.851], [1.458, 4.339, 22.426], [9.088, 9.443, 17.319], [8.464, 5.784, 20.896], [8.524, 0.675, 18.775], [7.543, 8.676, 16.437], [10.255, 5.885, 18.192], [4.933, 0.607, 18.836], [2.643, 3.561, 17.3], [6.707, 1.948, 20.42], [10.123, 2.079, 18.176], [1.452, 1.895, 22.363], [5.753, 4.085, 15.879], [3.207, 3.191, 22.002], [0.909, 5.494, 16.279], [6.708, 3.198, 22.006], [0.541, 2.597, 16.107], [4.962, 9.59, 22.422], [3.334, 1.877, 18.199], [10.205, 7.191, 20.405], [3.368, 6.834, 18.195], [10.366, 3.982, 18.102], [1.427, 1.163, 18.668], [6.665, 1.48, 18.256], [3.789, 9.248, 16.176], [6.712, 9.918, 20.609], [8.464, 9.596, 22.42], [6.543, 4.47, 17.879], [3.212, 4.662, 20.61], [4.664, 1.912, 14.077], [6.758, 7.62, 18.276], [10.208, 9.917, 20.599], [3.959, 6.189, 16.217], [3.206, 1.941, 20.414], [10.186, 7.705, 17.297], [4.962, 0.532, 20.9], [10.211, 8.445, 21.988], [1.459, 0.529, 20.888], [10.2, 1.945, 20.408], [3.48, 0.584, 16.649], [5.225, 9.375, 14.795], [8.152, 5.871, 18.65], [8.46, 1.903, 22.372], [4.962, 5.78, 20.899], [7.907, 3.107, 17.958], [3.213, 8.443, 21.992], [6.722, 7.196, 20.414], [3.215, 7.189, 20.41], [3.213, 9.914, 20.602], [4.956, 4.342, 22.43], [2.287, 8.109, 17.071], [1.634, 6.01, 18.832], [1.461, 7.148, 22.358], [1.778, 0.815, 14.432], [0.815, 7.628, 15.61], [6.02, 0.652, 14.6], [8.471, 7.152, 22.371], [6.71, 4.669, 20.617], [9.686, 1.184, 13.961], [8.459, 0.536, 20.894], [1.46, 5.776, 20.892], [2.818, 2.286, 13.719], [4.954, 1.898, 22.376], [6.713, 0.99, 16.365], [4.966, 7.149, 22.369], [8.461, 4.346, 22.427], [10.21, 4.663, 20.606], [5.174, 5.926, 18.759], [6.716, 8.446, 21.998], [10.207, 3.192, 21.998], [1.462, 9.59, 22.413], [2.542, 8.406, 14.575], [0.755, 7.372, 13.238], [5.4, 5.668, 15.488], [8.126, 3.14, 12.405], [2.287, 3.904, 14.678], [0.159, 0.838, 15.148], [7.488, 7.528, 14.861], [5.156, 6.603, 12.162], [6.694, 6.806, 11.081], [6.651, 6.293, 16.562], [9.601, 0.819, 16.669]]}, "run_times": ["melt and quench of 2 cells with the learned potential PET-MAD, 64 runs (155 atoms): 1,816 to 5,618 s each on 4 vCPUs (AMD EPYC, Intel Xeon).", "r²SCAN relaxation, 128 runs (155 atoms): 90 to 798 s each on 16 vCPUs (AMD EPYC, Intel Xeon).", "HSE06 single point, 4 runs (155 atoms): 434 to 780 s each on 16 vCPUs (AMD EPYC)."]}